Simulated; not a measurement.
{"formula": "Ba4TeSeS2", "space_group": "P2/m", "property": "infrared spectrum", "method": {"name": "r²SCAN+rVV10, from the harmonic vibrations at Γ and the Born charges, with the response to a field in r²SCAN", "program": "dft", "known_error": "In our tests of r²SCAN on 200 measured infrared and Raman lines of 41 crystals, half of the frequencies were within 1.6% and nine in ten within 7%, soft ones worst, but no intensity was compared with a measurement."}, "notes": ["By symmetry, the optical modes are 4Ag + 2Bg, seen in Raman spectra alone; and 5Au + 10Bu, seen in infrared spectra alone.", "Only a few kinds of bond are examined in naming a mode's motion, so it may also stretch others.", "The lines are at their harmonic, transverse frequencies. Stability away from Γ wasn't calculated. Intensities are areas, averaged over directions and for a mole of the formula as it's written. A relative one has the largest as 100, and is null where symmetry forbids the line. Brackets give the direction of the field that is absorbed. Only the main shares of the kinetic energy are given.", "The values leave out spin–orbit coupling.", "The remaining notes are on the crystal's structure and ground state.", "The gap in r²SCAN+rVV10 is typically 20 to 30% too narrow, by our tests.", "With spin–orbit coupling a gap in r²SCAN+rVV10 is usually too narrow, so it needn't be nearer the real one than the gap without."], "structure": {"cell": {"a": 8.081, "b": 4.663, "c": 8.099, "beta": 109.42}, "sites": [["Ba", "2m", 0.2521, 0, 0.7372], ["Ba", "2n", 0.2626, 0.5, 0.2683], ["Te", "1a", 0, 0, 0], ["Se", "1e", 0.5, 0.5, 0], ["S", "1f", 0, 0.5, 0.5], ["S", "1g", 0.5, 0, 0.5]], "relaxed_in": "r²SCAN+rVV10", "starting_structure": "a calculated one from the Alexandria database"}, "values": {"infrared_active_lines": 15, "strongest_line_cm-1": 151, "its_intensity_km_per_mol": 424, "total_intensity_km_per_mol": 2225, "highest_polar_longitudinal_frequency_cm-1": 231, "lines": [{"frequency_cm-1": 53, "symmetry": "Bu (⊥ b)", "relative_intensity": 0, "raman_active": false, "kinetic_energy": "Ba 67%, Te 20%"}, {"frequency_cm-1": 54, "symmetry": "Au (∥ b)", "relative_intensity": 0, "raman_active": false, "kinetic_energy": "Ba 65%, Te 22%"}, {"frequency_cm-1": 63, "symmetry": "Ag", "relative_intensity": null, "raman_active": true, "kinetic_energy": "Ba 100%"}, {"frequency_cm-1": 66, "symmetry": "Bg", "relative_intensity": null, "raman_active": true, "kinetic_energy": "Ba 100%"}, {"frequency_cm-1": 82, "symmetry": "Bg", "relative_intensity": null, "raman_active": true, "kinetic_energy": "Ba 100%"}, {"frequency_cm-1": 83, "symmetry": "Bu (⊥ b)", "relative_intensity": 10, "raman_active": false, "kinetic_energy": "Ba 63%, Te 35%"}, {"frequency_cm-1": 85, "symmetry": "Ag", "relative_intensity": null, "raman_active": true, "kinetic_energy": "Ba 100%"}, {"frequency_cm-1": 101, "symmetry": "Au (∥ b)", "relative_intensity": 52, "raman_active": false, "kinetic_energy": "Se 71%, Ba 21%", "motion": "stretches Ba–Se"}, {"frequency_cm-1": 103, "symmetry": "Bu (⊥ b)", "relative_intensity": 48, "raman_active": false, "kinetic_energy": "Se 73%, Ba 18%", "motion": "stretches Ba–Se"}, {"frequency_cm-1": 107, "symmetry": "Au (∥ b)", "relative_intensity": 3, "raman_active": false, "kinetic_energy": "Te 55%, Ba 35%"}, {"frequency_cm-1": 108, "symmetry": "Bu (⊥ b)", "relative_intensity": 51, "raman_active": false, "kinetic_energy": "Se 71%, Ba 22%", "motion": "stretches Ba–Se"}, {"frequency_cm-1": 118, "symmetry": "Bu (⊥ b)", "relative_intensity": 28, "raman_active": false, "kinetic_energy": "Te 53%, Ba 35%"}, {"frequency_cm-1": 119, "symmetry": "Bu (⊥ b)", "relative_intensity": 21, "raman_active": false, "kinetic_energy": "Ba 47%, Te 44%"}, {"frequency_cm-1": 122, "symmetry": "Ag", "relative_intensity": null, "raman_active": true, "kinetic_energy": "Ba 100%"}, {"frequency_cm-1": 134, "symmetry": "Ag", "relative_intensity": null, "raman_active": true, "kinetic_energy": "Ba 100%"}, {"frequency_cm-1": 143, "symmetry": "Au (∥ b)", "relative_intensity": 61, "raman_active": false, "kinetic_energy": "S 94%", "motion": "stretches Ba–S"}, {"frequency_cm-1": 151, "symmetry": "Bu (⊥ b)", "relative_intensity": 100, "raman_active": false, "kinetic_energy": "S 90%", "motion": "stretches Ba–S"}, {"frequency_cm-1": 159, "symmetry": "Bu (⊥ b)", "relative_intensity": 14, "raman_active": false, "kinetic_energy": "S 92%", "motion": "stretches Ba–S"}, {"frequency_cm-1": 166, "symmetry": "Au (∥ b)", "relative_intensity": 58, "raman_active": false, "kinetic_energy": "S 92%", "motion": "stretches Ba–S"}, {"frequency_cm-1": 186, "symmetry": "Bu (⊥ b)", "relative_intensity": 72, "raman_active": false, "kinetic_energy": "S 89%", "motion": "stretches Ba–S"}, {"frequency_cm-1": 195, "symmetry": "Bu (⊥ b)", "relative_intensity": 6, "raman_active": false, "kinetic_energy": "S 95%", "motion": "stretches Ba–S"}]}, "ground_state": {"method": "r²SCAN+rVV10", "program": "dft", "energy_above_hull_meV_per_atom": 29, "magnetic_order": "none"}, "notes_on_the_results": {"notes": ["The Born charges, as means over directions and each element's atoms, are 2.56 for Ba, −2.35 for Te, −2.53 for Se and −2.68 for S."]}, "run_times": {"this_property": ["r²SCAN+rVV10 finite-difference Γ-point phonons with their ground state (8 atoms, 54 k-points): 90 s on 16 vCPUs (Intel Xeon).", "r²SCAN DFPT permittivity and Born charges with their ground state (8 atoms, 54 k-points, further k-points of its own for the field's response): 29 s on 16 vCPUs (AMD EPYC).", "Together these used 32 vCPU-minutes."]}}